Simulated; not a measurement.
{"material": "amorphous SiO₂/largely crystalline HfO₂ with an oxide layer of 75% Al and 25% Zr", "family": "dipole layers between amorphous silica and largely crystalline hafnia", "design": {"dopant": "Al", "codopant": "Zr", "share": 25}, "added_cations_1e14_per_cm2": {"Al": 5.44, "Zr": 1.81}, "method": "Learned potentials made this structure. NEP89 quenched the two films, and PET-MAD relaxed them, and then, with every mass set to 25 u, melted the middle of the stack at 5000 K, held it at 3200 K for 4.5 ps, cooled it to 1400 K in 9 ps and then to 100 K, and relaxed it. r²SCAN at 500 eV (PAW, Γ point, dipole correction) then relaxed it for up to 12 steps, towards 0.12 eV/Å. Atoms tagged 0 stayed where the potentials put them, and those tagged 2 moved as one body. The undoped stacks' and crystalline oxides' values were calculated beforehand in the DFT code, with the same PAW files. A threshold shift is the vacuum step of a blank, which is the same stack with a layer of HfO₂, less this stack's.", "check_against_measurements": "This method missed its check: for six elements, differences between mean shifts were 0.32 V off, where 0.25 was allowed and predicting no change gives 0.44. That supports a large change's direction, and not its size. The other quantities are unchecked. Measured with Al alone, in other stacks: +40 mV for each 10¹⁴/cm² (Suarez-Segovia et al., IEEE Electron Device Letters), and +0.12 V for 0.56 nm of its oxide (Zheng et al., IEEE Transactions on Electron Devices, 2022). No measured shift was compared for Zr.", "limits": "There is no silicon channel, gate metal or fixed charge, and the layer was put at the interface by hand. The potentials have no explicit long-range electrostatics. PET-MAD's energies favour large dipoles more than r²SCAN's do, so it probably exaggerates differences between layers. The slab's free faces can set its gap. The melt's height is fixed by an assumed volume for each oxide, which the added thickness mostly repeats.", "note": "This is one small glass. Its step scatters from glass to glass by 0.6 to 1.2 V, depending on the layer, so only the mean of many is a prediction. A state's shares are as the DFT code divides it among the atoms, and another division would give other shares.", "zero_of_the_shifts": "The blank only adds HfO₂ to HfO₂, which should shift nothing, yet its vacuum step lies 0.26 ± 0.05 V from that of the stack with no layer, for an unknown cause. So the zero of these shifts is unsure by about that much, and those from the blank were mostly more negative than the measured ones.", "threshold_shift_of_all_cells_V": {"mean": 0.137, "standard_error": 0.077, "cells": 126, "mean_from_the_stack_with_no_layer": 0.397}, "r2SCAN": {"vacuum_step_hafnia_less_silica_eV": -1.06, "slab_gap_eV": 4.281, "highest_filled_state_shares": {"Si": 0.0, "O": 0.95, "Hf": 0.04, "Al": 0.0, "Zr": 0.0}, "lowest_empty_state_shares": {"Si": 0.01, "O": 0.39, "Hf": 0.41, "Al": 0.0, "Zr": 0.18}, "threshold_shift_V": -0.734, "largest_force_left_eV_per_angstrom": 0.083, "dopants": {"Al": {"effective_coordination_number": 4.39, "oxygen_bond_angstrom": 1.805, "share_of_its_oxygens_on_Si": 0.27, "share_of_its_oxygens_on_Hf": 0.82}, "Zr": {"effective_coordination_number": 4.72, "oxygen_bond_angstrom": 2.062, "share_of_its_oxygens_on_Si": 0.3, "share_of_its_oxygens_on_Hf": 0.7}}, "Si_O_Si_bridges": 40, "oxygens_on_one_Si": 16, "O_O_bonds": 0}, "structure_from_the_learned_potentials": {"cell_angstrom": [10.5, 10.5, 29.0], "elements": "Si O O Si O O Si O O O O O O O O O O O Si Si O Si O O O O Si Si O O Si O O Si Si O Si O Si Si O O O O Si Si O O O O O O O Si Si O O O Si Si Si O O Si O O O Si O O O Si O O O O Hf O O O O Hf O O O O Hf O O O O O O Hf O Hf O O Hf O O O O Hf Hf Hf Hf Hf O Hf Hf Hf Hf O Hf Hf Hf O Hf O O O O Hf O Hf O O O O O O O O O O Hf O O Hf O Hf O O Al O Zr O O O O Al Al O O O Al Al O Zr O O O O Al", "tags": "001001101000110110010000100110111011001001111000011011011100100101110101111211211112112222121222212212221121211121221122111221112212122211222112111111111111111111111", "positions_angstrom": [[9.808, 4.388, 6.232], [6.827, 3.411, 8.026], [9.496, 4.816, 14.138], [0.954, 9.727, 6.68], [6.502, 7.398, 5.684], [4.948, 6.884, 10.103], [3.004, 4.508, 9.43], [2.878, 5.903, 8.588], [8.61, 7.529, 10.017], [0.759, 0.532, 5.694], [5.803, 4.938, 6.236], [9.678, 7.114, 7.687], [4.628, 7.23, 14.822], [2.968, 1.926, 12.219], [9.866, 4.404, 7.847], [3.022, 8.316, 9.543], [9.253, 7.343, 15.491], [4.779, 7.23, 7.521], [6.358, 0.833, 6.668], [8.181, 8.645, 15.303], [8.28, 4.0, 5.838], [10.03, 7.358, 6.124], [0.396, 3.266, 5.739], [7.738, 0.859, 7.566], [6.104, 4.683, 10.402], [0.888, 8.255, 5.998], [6.811, 3.658, 6.429], [9.967, 7.052, 10.816], [2.395, 10.008, 11.509], [4.859, 0.7, 7.384], [10.493, 4.281, 9.326], [2.577, 7.801, 12.384], [6.82, 8.299, 16.043], [3.263, 0.778, 7.818], [5.891, 3.464, 9.363], [3.49, 4.886, 10.949], [3.914, 7.117, 8.864], [10.159, 9.804, 7.702], [7.074, 2.02, 11.819], [6.037, 6.415, 6.879], [4.265, 3.652, 8.845], [1.177, 6.139, 14.685], [6.481, 2.227, 10.295], [1.562, 3.782, 9.348], [4.966, 5.608, 11.094], [0.844, 1.93, 6.544], [7.196, 6.24, 8.037], [6.655, 10.052, 5.686], [10.175, 5.834, 5.558], [0.774, 1.409, 10.986], [10.449, 5.667, 10.118], [2.39, 1.992, 7.107], [0.642, 8.161, 10.571], [2.374, 1.06, 10.973], [7.415, 8.677, 6.081], [9.683, 6.84, 12.354], [9.583, 3.199, 10.133], [3.061, 1.02, 9.473], [9.21, 0.554, 8.213], [8.287, 7.394, 8.456], [9.734, 1.703, 10.694], [6.299, 2.237, 5.823], [8.869, 8.301, 5.436], [2.19, 8.456, 10.945], [10.222, 1.77, 7.744], [1.247, 3.444, 14.477], [9.089, 9.903, 15.92], [5.324, 5.871, 14.223], [7.6, 8.695, 7.723], [9.11, 0.523, 9.786], [2.43, 9.941, 7.348], [0.381, 4.68, 14.937], [8.718, 8.186, 18.28], [3.568, 2.155, 14.952], [0.851, 3.641, 18.733], [6.212, 9.012, 23.552], [9.467, 10.166, 17.916], [5.142, 2.274, 17.589], [2.714, 9.015, 23.554], [10.447, 4.873, 16.512], [9.032, 2.711, 19.565], [1.063, 1.69, 19.438], [7.822, 0.929, 17.932], [4.459, 6.61, 21.55], [5.261, 5.946, 12.614], [6.234, 0.641, 19.92], [4.457, 2.612, 23.126], [9.71, 6.573, 23.511], [0.961, 9.334, 21.741], [2.71, 3.76, 23.564], [0.364, 1.084, 17.727], [6.208, 1.319, 23.497], [6.097, 0.343, 15.801], [2.711, 10.449, 22.021], [0.953, 1.364, 21.541], [6.213, 10.45, 22.024], [4.456, 1.359, 21.54], [0.536, 8.847, 17.779], [9.712, 10.454, 22.027], [9.712, 9.017, 23.559], [9.125, 5.718, 18.69], [4.462, 9.332, 21.735], [7.961, 1.363, 21.545], [4.462, 7.866, 23.131], [2.517, 8.785, 18.087], [9.407, 3.834, 18.036], [0.958, 2.612, 23.131], [2.274, 9.233, 13.825], [6.205, 3.76, 23.554], [3.035, 6.333, 16.003], [7.584, 7.054, 19.566], [7.816, 3.763, 14.582], [7.963, 7.866, 23.131], [6.015, 8.111, 19.479], [6.209, 5.2, 22.03], [2.709, 5.201, 22.036], [4.955, 9.019, 16.008], [7.969, 3.314, 16.735], [0.961, 7.868, 23.136], [9.709, 1.321, 23.502], [2.658, 8.503, 15.738], [2.508, 0.124, 19.644], [6.25, 5.544, 19.822], [9.711, 5.203, 22.037], [7.964, 6.612, 21.549], [4.415, 1.039, 19.09], [9.515, 0.168, 19.906], [2.984, 2.511, 19.216], [7.961, 4.086, 21.744], [7.965, 9.335, 21.739], [6.207, 0.841, 12.479], [2.711, 6.573, 23.507], [8.718, 1.517, 11.963], [2.707, 1.318, 23.492], [0.96, 4.087, 21.749], [6.214, 6.57, 23.502], [10.189, 6.968, 17.364], [7.018, 3.303, 12.784], [4.456, 4.083, 21.739], [7.959, 2.614, 23.131], [9.708, 3.763, 23.563], [4.466, 6.75, 19.468], [4.201, 7.344, 17.423], [0.957, 6.614, 21.553], [2.546, 4.14, 18.659], [4.201, 9.955, 14.28], [9.576, 0.243, 14.03], [5.994, 2.819, 15.313], [3.293, 4.45, 17.089], [6.781, 5.491, 14.719], [3.057, 5.268, 19.852], [4.37, 3.347, 16.08], [10.259, 7.124, 13.938], [0.35, 8.783, 13.923], [4.214, 4.851, 14.911], [4.14, 10.049, 17.639], [2.179, 2.133, 13.853], [7.957, 1.289, 19.73], [8.176, 9.221, 13.793], [5.254, 1.164, 14.179], [8.736, 1.855, 14.619], [2.993, 8.021, 19.749], [1.673, 6.685, 17.514], [1.226, 0.625, 13.966], [6.754, 1.835, 16.78]]}, "structure_after_r2SCAN": {"cell_angstrom": [10.5, 10.5, 29.0], "elements": "Si O O Si O O Si O O O O O O O O O O O Si Si O Si O O O O Si Si O O Si O O Si Si O Si O Si Si O O O O Si Si O O O O O O O Si Si O O O Si Si Si O O Si O O O Si O O O Si O O O O Hf O O O O Hf O O O O Hf O O O O O O Hf O Hf O O Hf O O O O Hf Hf Hf Hf Hf O Hf Hf Hf Hf O Hf Hf Hf O Hf O O O O Hf O Hf O O O O O O O O O O Hf O O Hf O Hf O O Al O Zr O O O O Al Al O O O Al Al O Zr O O O O Al", "tags": "001001101000110110010000100110111011001001111000011011011100100101110101111211211112112222121222212212221121211121221122111221112212122211222112111111111111111111111", "positions_angstrom": [[9.808, 4.388, 6.232], [6.827, 3.411, 8.026], [9.309, 4.637, 13.937], [0.954, 9.727, 6.68], [6.502, 7.398, 5.684], [4.936, 6.872, 10.099], [2.997, 4.503, 9.418], [2.878, 5.903, 8.588], [8.57, 7.524, 10.012], [0.759, 0.532, 5.694], [5.803, 4.938, 6.236], [9.678, 7.114, 7.687], [4.456, 7.155, 14.704], [2.981, 1.824, 12.216], [9.866, 4.404, 7.847], [3.006, 8.316, 9.497], [9.07, 7.251, 15.328], [4.779, 7.23, 7.521], [6.358, 0.833, 6.668], [7.99, 8.542, 15.094], [8.28, 4.0, 5.838], [10.03, 7.358, 6.124], [0.396, 3.266, 5.739], [7.738, 0.859, 7.566], [6.106, 4.659, 10.381], [0.888, 8.255, 5.998], [6.811, 3.658, 6.429], [9.938, 7.032, 10.763], [2.29, 9.976, 11.426], [4.859, 0.7, 7.384], [10.494, 4.274, 9.316], [2.487, 7.751, 12.288], [6.622, 8.216, 15.824], [3.263, 0.778, 7.818], [5.876, 3.449, 9.344], [3.484, 4.866, 10.936], [3.914, 7.117, 8.864], [10.159, 9.804, 7.702], [6.962, 1.896, 11.745], [6.037, 6.415, 6.879], [4.265, 3.652, 8.845], [0.986, 6.037, 14.543], [6.411, 2.164, 10.221], [1.56, 3.77, 9.329], [4.966, 5.582, 11.07], [0.844, 1.93, 6.544], [7.196, 6.24, 8.037], [6.655, 10.052, 5.686], [10.175, 5.834, 5.558], [0.756, 1.464, 10.989], [10.47, 5.676, 10.064], [2.39, 1.992, 7.107], [0.577, 8.165, 10.487], [2.336, 1.035, 10.943], [7.415, 8.677, 6.081], [9.629, 6.753, 12.275], [9.564, 3.216, 10.13], [3.048, 1.02, 9.462], [9.21, 0.554, 8.213], [8.287, 7.394, 8.456], [9.706, 1.723, 10.691], [6.299, 2.237, 5.823], [8.869, 8.301, 5.436], [2.126, 8.429, 10.863], [10.222, 1.77, 7.744], [1.104, 3.384, 14.326], [8.866, 9.797, 15.744], [5.213, 5.805, 14.178], [7.6, 8.695, 7.723], [9.132, 0.516, 9.784], [2.43, 9.941, 7.348], [0.175, 4.579, 14.767], [8.454, 8.049, 18.081], [3.381, 2.046, 14.893], [0.596, 3.515, 18.517], [5.9, 8.892, 23.338], [9.202, 10.027, 17.744], [4.921, 2.201, 17.443], [2.401, 8.895, 23.34], [10.194, 4.767, 16.33], [8.774, 2.584, 19.381], [0.793, 1.568, 19.235], [7.572, 0.809, 17.74], [4.146, 6.489, 21.336], [5.282, 5.919, 12.575], [5.958, 0.524, 19.704], [4.144, 2.492, 22.912], [9.398, 6.453, 23.297], [0.648, 9.214, 21.527], [2.398, 3.64, 23.35], [0.12, 0.93, 17.535], [5.896, 1.199, 23.283], [5.894, 0.27, 15.608], [2.398, 10.329, 21.807], [0.64, 1.244, 21.327], [5.9, 10.33, 21.81], [4.144, 1.239, 21.326], [0.272, 8.718, 17.6], [9.399, 10.333, 21.813], [9.4, 8.897, 23.345], [8.896, 5.597, 18.561], [4.149, 9.212, 21.521], [7.648, 1.243, 21.331], [4.15, 7.746, 22.917], [2.263, 8.71, 17.895], [9.166, 3.732, 17.886], [0.646, 2.491, 22.917], [2.127, 9.192, 13.706], [5.893, 3.64, 23.34], [2.842, 6.239, 15.84], [7.289, 6.93, 19.358], [7.638, 3.652, 14.492], [7.651, 7.746, 22.918], [5.731, 8.001, 19.332], [5.896, 5.08, 21.816], [2.397, 5.081, 21.822], [4.758, 8.965, 15.84], [7.732, 3.204, 16.588], [0.649, 7.748, 22.922], [9.396, 1.201, 23.288], [2.475, 8.436, 15.583], [2.226, 0.011, 19.448], [5.956, 5.418, 19.587], [9.398, 5.083, 21.823], [7.651, 6.492, 21.335], [4.145, 0.944, 18.903], [9.214, 0.039, 19.712], [2.709, 2.398, 19.005], [7.649, 3.966, 21.53], [7.652, 9.214, 21.525], [6.133, 0.669, 12.348], [2.398, 6.452, 23.293], [8.632, 1.514, 11.909], [2.394, 1.198, 23.278], [0.647, 3.967, 21.535], [5.901, 6.45, 23.288], [9.96, 6.844, 17.222], [6.766, 3.148, 12.733], [4.144, 3.963, 21.525], [7.646, 2.494, 22.917], [9.396, 3.642, 23.349], [4.173, 6.64, 19.266], [3.979, 7.262, 17.256], [0.644, 6.494, 21.339], [2.281, 4.021, 18.46], [4.038, 9.9, 14.11], [9.42, 0.162, 13.905], [5.786, 2.726, 15.169], [3.064, 4.359, 16.918], [6.645, 5.404, 14.736], [2.754, 5.158, 19.65], [4.177, 3.258, 15.96], [10.144, 7.091, 13.849], [0.211, 8.735, 13.816], [4.075, 4.769, 14.786], [3.897, 9.975, 17.456], [2.036, 2.055, 13.782], [7.678, 1.171, 19.527], [8.058, 9.116, 13.586], [5.07, 1.127, 13.981], [8.573, 1.756, 14.518], [2.716, 7.921, 19.546], [1.454, 6.594, 17.31], [1.072, 0.566, 13.84], [6.511, 1.732, 16.624]]}, "run_times": ["melt and quench of 2 cells with the learned potential PET-MAD, 64 runs (165 atoms): 2,112 to 6,407 s each on 4 vCPUs (AMD EPYC, Intel Xeon).", "r²SCAN relaxation, 128 runs (165 atoms): 99 to 1,020 s each on 16 vCPUs (AMD EPYC, Intel Xeon).", "HSE06 single point, 3 runs (165 atoms): 383 to 416 s each on 16 vCPUs (AMD EPYC)."]}